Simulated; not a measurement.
{"formula": "KCoScCl6", "space_group": "C2", "property": "effective masses", "method": {"name": "r²SCAN+U+rVV10 without spin–orbit coupling or phonons, as the bare bands' conductivity masses, averaged over each edge's carriers at 300 K", "program": "The DFT code and BoltzTraP2 26.3.1"}, "notes": ["A carrier's mass is the harmonic mean over directions.", "The distance to the next band is the least at one k-point, among the states within 0.1 eV of the edge.", "A density-of-states mass is that of one band with both spins which would hold as many carriers.", "The moments are held in their order, which a real crystal may have lost at 300 K. Another order, even of nearly the same energy, can halve or double a heavy mass.", "Values are capped at 50 mₑ. A heavier mass is only rough, and the interpolation's noise can make it far too light.", "These masses can depend strongly on the U, and with the same U two codes differed by a quarter in one of our tests. Real carriers in such a crystal may hop as small polarons, which are left out.", "Coordinates of k are in the reciprocal axes of the conventional cell.", "The remaining notes are on the crystal's structure and ground state.", "The crystal's structure is within 0.1 Å of space group P312.", "In our tests on five chlorides and bromides, the gap in r²SCAN with a U was up to 1.5 eV too narrow.", "r²SCAN+U+rVV10 can choose the wrong magnetic order, or give one to a crystal that really has none.", "With a U, an order of the d orbitals can distort a crystal far more than it really does."], "caution": "Some of these results are doubtful; see the notes after them.", "values": {"electron_mass_mₑ": 26, "electron_masses_by_direction_mₑ": {"along b": 14, "along a": 24, "along c": "over 50"}, "electron_density_of_states_mass_mₑ": 10, "effective_density_of_conduction_states_at_300_K_per_cm3": 8.2e+20, "conduction_bottom_at": "zone-boundary point k = (0, 1, 0)", "distance_to_the_next_conduction_band_of_its_spin_eV": 0.49, "distance_to_the_conduction_bottom_of_the_other_spin_eV": 0.61, "hole_mass_mₑ": 7.2, "hole_masses_by_direction_mₑ": {"along b": 4.3, "along a": 6.3, "along c": 44}, "hole_density_of_states_mass_mₑ": 5.9, "effective_density_of_valence_states_at_300_K_per_cm3": 3.6e+20, "valence_top_at": "near k = (0.01, 0, 0.24)", "distance_to_the_next_valence_band_of_its_spin_eV": 0.01, "distance_to_the_valence_top_of_the_other_spin_eV": 0.06}, "structure": {"cell": {"a": 6.389, "b": 11.103, "c": 6.749, "beta": 90.17}, "sites": [["K", "2a", 0, 0, 0], ["Co", "2b", 0, 0.6665, 0.5], ["Sc", "2b", 0, 0.3337, 0.5], ["Cl", "4c", 0.1252, 0.5021, 0.7126], ["Cl", "4c", 0.1808, 0.8146, 0.7085], ["Cl", "4c", 0.1879, 0.1839, 0.71]], "relaxed_in": "r²SCAN+U+rVV10 (U = 2.3 eV on Co)", "starting_structure": "a calculated one from the Alexandria database"}, "ground_state": {"method": "r²SCAN+U+rVV10", "program": "dft", "energy_above_hull_meV_per_atom": 13, "magnetic_order": "ferromagnetic", "kind_of_order_is_decided_in_this_method": false}, "notes_on_the_results": {"notes": ["Electrons, whose edge lies at the zone-boundary point k = (0, 1, 0): 13.7 mₑ along b, 23.7 along a and 790 along c, with a harmonic mean of 25.7. Their density-of-states mass, that of one band with both spins which would hold as many carriers as all their valleys do, is 10.3 mₑ. At the edge's own wavevector, the next band of its spin lies 0.68 eV higher. Among the states within 0.1 eV of the edge, that vertical distance falls to about 0.49 eV. The other spin's edge lies about 0.61 eV higher.", "The remaining notes are on the crystal's structure and ground state.", "The crystal's relaxation began in space group P312 with 9 atoms in the primitive cell, and didn't keep that symmetry.", "The magnetic order is undecided, since the lowest states are too close to rank with confidence."], "on_the_method": {"known_error": "We have no test on magnets or on bands as narrow as its electrons' and holes', whose masses depend strongly on the functional and the U, and whose real carriers often hop as small polarons."}}, "run_times": {"this_property": ["r²SCAN+U+rVV10 single point with band energies, 6 runs (9 atoms, 180 k-points, spin-polarised): from 11 s (bands at 1 k-point) to 68 s (bands at 320 k-points) on 16 vCPUs, summing to 4.3 min.", "BoltzTraP2, band interpolation and Boltzmann transport (9 atoms, 6 bands, 370 irreducible k-points): 5 s on 4 vCPUs (AMD EPYC).", "Together these used 69 vCPU-minutes."]}}